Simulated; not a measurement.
{"material": "amorphous Si₂₄As₇Se₆₉", "family": "selector and phase-change alloys", "design": {"base": "Se", "second": "As", "second_percent": 7, "third": "Si", "third_percent": 24, "fourth": null, "fourth_percent": 0}, "nominal_atomic_percent": {"As": 7.0, "Se": 69.0, "Si": 24.0}, "method": "One cell of this glass, which learned potentials quenched from the melt and DFT then relaxed. One cell's values scatter about the glass's. The melts were cooled under a load, which was chosen to bring six trial glasses near their measured densities. So fast a quench leaves more disorder than a real glass has, and the composition may really crystallise or unmix. VASP then calculated the cells in r²SCAN+rVV10 at one k-point, without spin. A cell counts as relaxed if no force is over 0.15 eV/Å. A learned potential proposes how the ions follow a strain or a field, and directions in which it slides are pinned. That can leave one cell's modulus a fifth too high. The moduli are Voigt's averages, an upper bound. Neighbours are counted within 0.4 Å of the sum of their covalent radii but not across four-membered rings, and their means are over the atoms. The mean bond length averages each kind of bond's median. The formation energy is from the elements' crystals and molecules, whose runs had their own cutoff and k-meshes, with no correction. The electrons' responses are plain r²SCAN's. The spectrum is of independent electrons on a finer mesh, with the empty bands raised by HSE06's shift. Tauc's line is fitted where α is 100,000 to 400,000 per cm. The index is at 1550 nm, from that spectrum alone. The index leaves out the defects' absorption, below the Tauc gap or under 0.25 eV in r²SCAN. A nearly gapless cell's index can be a fifth from the others'.", "check_against_measurements": {"summary": "Against measurements on chalcogenide films and glasses, this method's mean error, and its root-mean-square error in a change, were: density 3% low and 4% (32 cases, and 1 with no value); Young's modulus 14% low and 20% (32 cases); index 7% high and 11% (18 cases); dielectric constant κ 4% high and 24% (8 cases, and 2 with no value); Tauc gap 22% low and 29% (27 cases). Over amorphous materials of all sorts, they were 1% high and 2% for 50 bond lengths, and 1% high and 13% for 53 coordination numbers. Between like materials the Tauc gap did no better than predicting no change. There were too few cases to judge dielectric constant κ. No formation energy or thermal conductivity was compared.", "properties": {"density": {"bar": "met", "least_change_taken_as_resolved": "10%"}, "Young's modulus": {"bar": "missed, with an error in a change of 20%, against a bar of 13% and 44% for predicting no change", "least_change_taken_as_resolved": "22%"}, "refractive index": {"bar": "missed, with an error in a change of 11%, against a bar of 3.5% and 22% for predicting no change", "least_change_taken_as_resolved": "13%"}, "mean bond length": {"bar": "missed, with an error in a change of 2.7% among films, against a bar of 2% and 22% for predicting no change", "least_change_taken_as_resolved": "4%"}, "mean coordination number": {"bar": "missed, with an error in a change of 13% (15% among films), against a bar of 10% and 69% for predicting no change", "least_change_taken_as_resolved": "17%"}}, "failed": {"Tauc gap, between like materials": "an error in a change of 29%, against a bar of 9% and 24% for predicting no change"}}, "atoms_in_the_cell": {"As": 6, "Se": 68, "Si": 24}, "density_g_per_cm3": 3.459, "youngs_modulus_gpa": 8.033, "mean_coordination": 2.551, "mean_bond_length_angstrom": 2.312, "formation_energy_ev_per_atom": -0.301, "static_dielectric_constant": 5.921, "refractive_index": 2.152, "tauc_gap_ev": 2.316, "bulk_modulus_gpa": 6.615, "shear_modulus_gpa": 3.095, "electronic_dielectric_constant": 4.667, "hse06_gap_between_levels_at_gamma_ev": 2.488, "failures": [], "structure_from_the_learned_potential": {"cubic_cell_side_angstrom": 14.594, "positions_angstrom": {"As": [[11.839, 4.612, 0.619], [5.077, 12.157, 6.004], [13.522, 1.717, 7.032], [7.37, 5.254, 12.147], [0.246, 13.13, 0.248], [4.368, 3.212, 8.904]], "Se": [[4.241, 10.326, 10.533], [8.116, 6.557, 14.042], [10.204, 5.547, 4.909], [3.03, 10.924, 8.568], [14.306, 8.619, 9.721], [14.286, 6.686, 6.728], [4.094, 0.706, 6.238], [4.924, 6.803, 8.899], [7.014, 5.839, 8.794], [3.064, 11.65, 12.058], [3.254, 13.665, 10.827], [6.249, 3.472, 3.182], [4.859, 8.034, 0.934], [11.463, 6.796, 1.565], [11.423, 6.178, 8.565], [10.678, 9.139, 11.143], [4.454, 11.833, 1.033], [0.218, 9.715, 4.521], [5.815, 3.282, 6.959], [2.63, 3.597, 4.853], [0.983, 14.238, 10.655], [13.119, 11.616, 11.669], [9.666, 12.724, 10.369], [0.34, 5.153, 14.321], [4.502, 10.365, 4.486], [5.925, 2.455, 14.041], [2.516, 2.855, 12.059], [7.961, 7.092, 2.866], [9.505, 12.063, 6.267], [9.931, 11.882, 13.75], [7.487, 10.511, 2.031], [12.858, 10.823, 1.422], [6.659, 13.48, 12.739], [12.117, 9.965, 7.523], [12.387, 3.478, 5.806], [6.133, 2.23, 10.28], [6.357, 13.317, 4.26], [5.078, 6.056, 12.363], [1.224, 12.725, 2.448], [9.341, 3.212, 7.978], [10.062, 12.838, 2.582], [7.634, 0.283, 1.572], [12.968, 14.496, 0.958], [9.652, 3.794, 1.458], [14.007, 3.314, 8.795], [13.699, 8.413, 13.313], [5.024, 8.345, 7.045], [2.961, 13.308, 5.768], [3.96, 0.98, 2.4], [2.981, 1.333, 8.253], [0.029, 6.047, 3.172], [1.472, 9.054, 1.316], [2.799, 8.886, 7.462], [13.66, 2.128, 12.478], [10.884, 9.195, 3.988], [11.796, 0.325, 8.148], [1.894, 0.242, 14.352], [0.098, 5.567, 10.915], [11.492, 5.212, 12.849], [9.915, 0.938, 4.949], [3.129, 7.249, 4.215], [6.495, 9.738, 12.966], [8.615, 8.544, 6.59], [8.212, 6.841, 10.545], [3.101, 4.556, 1.508], [7.933, 0.053, 7.946], [12.883, 13.094, 4.605], [9.392, 1.031, 12.9]], "Si": [[0.526, 3.897, 12.411], [10.366, 9.942, 6.057], [12.931, 9.362, 11.38], [10.853, 11.337, 11.742], [0.303, 10.647, 2.434], [9.325, 7.637, 4.63], [1.086, 1.078, 12.414], [9.867, 1.094, 7.239], [5.968, 1.789, 1.664], [12.878, 7.877, 8.077], [5.713, 11.59, 2.956], [3.973, 3.141, 3.074], [8.918, 13.427, 12.398], [5.82, 10.08, 0.526], [6.11, 7.572, 13.7], [1.188, 8.03, 3.336], [10.608, 13.354, 4.727], [7.377, 0.708, 13.922], [9.777, 5.699, 2.656], [12.315, 12.843, 2.382], [13.032, 4.903, 7.48], [13.559, 6.204, 12.809], [7.318, 2.212, 8.335], [2.171, 5.341, 3.435]]}}, "structure_relaxed_by_dft": {"cubic_cell_side_angstrom": 14.609, "positions_angstrom": {"As": [[11.806, 4.533, 0.516], [4.995, 12.181, 6.029], [13.517, 1.742, 7.011], [7.542, 5.269, 12.124], [0.327, 13.174, 0.279], [4.323, 3.243, 8.917]], "Se": [[4.097, 10.244, 10.625], [8.234, 6.626, 14.001], [10.162, 5.531, 4.885], [2.969, 10.941, 8.625], [14.303, 8.621, 9.744], [14.266, 6.73, 6.717], [4.035, 0.713, 6.272], [4.993, 6.889, 8.99], [7.061, 5.861, 8.768], [3.047, 11.664, 12.147], [3.305, 13.694, 10.907], [6.248, 3.42, 3.169], [4.921, 8.009, 0.89], [11.521, 6.698, 1.543], [11.425, 6.196, 8.603], [10.69, 9.124, 11.23], [4.461, 11.838, 0.977], [0.277, 9.758, 4.554], [5.768, 3.247, 6.968], [2.661, 3.645, 4.908], [1.026, 14.209, 10.673], [13.125, 11.62, 11.723], [9.707, 12.733, 10.374], [0.263, 5.107, 14.355], [4.478, 10.394, 4.47], [5.833, 2.385, 14.069], [2.494, 2.857, 12.057], [7.991, 7.135, 2.801], [9.508, 12.074, 6.254], [9.914, 11.905, 13.763], [7.481, 10.546, 2.036], [12.932, 10.856, 1.448], [6.64, 13.465, 12.678], [12.072, 9.977, 7.565], [12.354, 3.5, 5.822], [6.123, 2.26, 10.281], [6.296, 13.321, 4.285], [5.224, 6.014, 12.344], [1.304, 12.758, 2.489], [9.294, 3.239, 7.936], [10.099, 12.899, 2.577], [7.562, 0.195, 1.547], [13.046, 14.529, 0.998], [9.633, 3.764, 1.435], [14.097, 3.349, 8.727], [13.756, 8.414, 13.332], [5.02, 8.361, 7.075], [2.884, 13.334, 5.784], [3.917, 0.949, 2.484], [2.954, 1.333, 8.309], [0.076, 6.099, 3.199], [1.522, 9.098, 1.334], [2.79, 8.916, 7.47], [13.658, 2.088, 12.451], [10.93, 9.189, 3.998], [11.803, 0.369, 8.176], [1.911, 0.323, 14.387], [0.129, 5.577, 10.932], [11.496, 5.24, 12.766], [9.934, 0.94, 4.966], [3.205, 7.279, 4.213], [6.526, 9.757, 12.955], [8.595, 8.56, 6.545], [8.323, 6.853, 10.487], [3.098, 4.535, 1.533], [7.948, 0.047, 7.969], [12.91, 13.099, 4.623], [9.343, 1.029, 12.924]], "Si": [[0.488, 3.875, 12.415], [10.36, 9.949, 6.05], [12.95, 9.367, 11.422], [10.861, 11.34, 11.774], [0.361, 10.687, 2.468], [9.335, 7.644, 4.593], [1.087, 1.059, 12.411], [9.866, 1.115, 7.257], [5.916, 1.724, 1.674], [12.867, 7.895, 8.101], [5.68, 11.608, 2.939], [3.96, 3.125, 3.108], [8.907, 13.442, 12.386], [5.839, 10.088, 0.5], [6.193, 7.58, 13.677], [1.255, 8.074, 3.355], [10.632, 13.374, 4.742], [7.311, 0.666, 13.918], [9.773, 5.688, 2.622], [12.351, 12.871, 2.392], [13.029, 4.942, 7.481], [13.576, 6.209, 12.802], [7.293, 2.201, 8.337], [2.211, 5.374, 3.462]]}}, "run_times": ["melt and quench on a learned NEP in LAMMPS, and an anneal on PET-MAD-S 1.6, 6 runs (98 to 102 atoms): 774 to 1,223 s each on 4 vCPUs (AMD EPYC, Intel Xeon).", "r²SCAN+rVV10 relaxation in VASP, 6 runs (98 to 102 atoms): 312 to 1,192 s each on 16 vCPUs (AMD EPYC, Intel Xeon).", "r²SCAN response to a field in VASP, 4 runs (98 to 102 atoms): 1,362 to 2,234 s each on 16 vCPUs (AMD EPYC, Intel Xeon).", "r²SCAN+rVV10 force constants in VASP, 4 runs (98 to 102 atoms): 637 to 851 s each on 16 vCPUs (AMD EPYC, Intel Xeon).", "r²SCAN+rVV10 elastic constants in VASP, 6 runs (98 to 102 atoms): 745 to 1,781 s each on 16 vCPUs (AMD EPYC).", "HSE06 levels in VASP, 4 runs (98 to 102 atoms): 131 to 209 s each on 16 vCPUs (AMD EPYC, Intel Xeon).", "r²SCAN optical spectrum in VASP, 4 runs (98 to 102 atoms): 433 to 992 s each on 16 vCPUs (AMD EPYC, Intel Xeon)."]}